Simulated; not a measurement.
{"formula": "Pd4Cu3Ag", "space_group": "P4/mmm", "property": "plasma frequency and Fermi velocity", "method": {"name": "r²SCAN", "program": "The DFT code and BoltzTraP2 26.3.1", "known_error": "In our tests on 28 metals, its plasma frequencies missed the measured ones by 13% in the median and were mostly too high, most of all in the magnets Fe and FeSn, at 1.7 and 2.6 times the measured."}, "caution": "Some of these results are doubtful; see the notes after them.", "values": {"plasma_frequency_eV": null, "rms_fermi_velocity_1e5_m_per_s": null, "resistivity_times_mean_free_path_1e-16_ohm_m2": null}, "structure": {"cell": {"a": 4.209, "c": 6.327}, "sites": [["Pd", "4i", 0, 0.5, 0.2347], ["Cu", "1a", 0, 0, 0], ["Cu", "1b", 0, 0, 0.5], ["Cu", "1c", 0.5, 0.5, 0], ["Ag", "1d", 0.5, 0.5, 0.5]], "relaxed_in": "r²SCAN", "starting_structure": "a calculated one from the Alexandria database"}, "ground_state": {"method": "r²SCAN", "program": "dft", "energy_above_hull_meV_per_atom": 41, "magnetic_order": "none"}, "notes_on_the_results": {"notes": ["The sums over the Fermi surface are at 300 K, without spin–orbit coupling. The plasma frequency is Drude's, unscreened. All electrons are taken to have one mean free path λ, which isn't calculated. Correlations that make electrons heavier are left out. The figures below failed a check, so they are only a guide, and aren't given as values.", "The plasma frequency is 5.43 eV in the ab plane and 5.03 along c, with a root mean square of 5.30. The root-mean-square velocity is 5.73 × 10⁵ m/s. On their own k-mesh, these sums have 0.46 states per eV and atom at the Fermi level.", "The resistivity times λ is 12.4 × 10⁻¹⁶ Ω m² in the ab plane and 14.0 along c, with a harmonic mean of 12.9.", "These figures fail our check of the slopes at some points, where the interpolated ones are about 7% too shallow.", "The remaining notes are on the crystal's structure and ground state.", "The crystal's relaxation began in space group Pmma with 16 atoms in the primitive cell, and ended within 0.03 Å of the higher symmetry of space group P4/mmm.", "Started from a learned potential's guess instead, DFT relaxes the crystal into another form, with space group P4/mmm and 13.98 Å³ per atom, which is 4 meV per atom lower."]}, "run_times": {"this_property": ["r²SCAN single point with band energies, 2 runs (8 atoms, 392 k-points): 19 s (bands at 75 k-points) and 28 s (bands at 168 k-points) on 4 vCPUs (Intel Xeon).", "r²SCAN single point with band energies, 38 runs (8 atoms, 392 k-points): from 13 s (bands at 320 k-points) to 35 s (bands at 963 k-points) on 16 vCPUs (Intel Xeon), summing to 14 min.", "BoltzTraP2, band interpolation and Boltzmann transport, 5 runs (8 atoms, 10 bands): from 27 s (75 irreducible k-points) to 1.8 min (2,856 irreducible k-points) on 4 vCPUs (AMD EPYC), summing to 3.7 min.", "BoltzTraP2, band interpolation and Boltzmann transport, 2 runs (8 atoms, 10 bands): 4.8 min (7,920 irreducible k-points) and 25 min (16,359 irreducible k-points) on 32 vCPUs (Intel Xeon).", "Together these used 20 vCPU-hours."]}}